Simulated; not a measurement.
{"formula": "K2CuIn3Se6", "space_group": "C2/c", "property": "relaxed structure and ground state", "method": {"name": "revPBE", "program": "dft", "in_general": "The crystal is relaxed with density functional theory in a plane-wave PAW code, using revPBE, a GGA functional, with spin. DFT starts from a learned potential's guess (PET-MAD or PET-OMat) where that lies near the starting structure, and from the starting structure too where the guess goes far. A few collinear magnetic orders are tried wherever a moment survives, and the relaxation keeps the starting symmetry unless such an order lowers it. All this is at 0 K, for perfectly ordered crystals, without zero-point energy, spin–orbit coupling, a Hubbard U or long-range dispersion forces."}, "structure": {"cell": {"a": 11.839, "b": 11.87, "c": 22.195, "beta": 97.83}, "sites": [["K", "8f", 0.0547, 0.163, 0.0798], ["K", "8f", 0.142, 0.4656, 0.4202], ["Cu", "8f", 0.2496, 0.1856, 0.75], ["In", "4e", 0, 0.0607, 0.25], ["In", "4e", 0, 0.5674, 0.25], ["In", "8f", 0.0344, 0.1863, 0.8819], ["In", "8f", 0.2169, 0.4352, 0.6185], ["Se", "8f", 0.0626, 0.321, 0.5448], ["Se", "8f", 0.1059, 0.4256, 0.1822], ["Se", "8f", 0.123, 0.0602, 0.6815], ["Se", "8f", 0.1397, 0.2035, 0.3176], ["Se", "8f", 0.1587, 0.312, 0.8182], ["Se", "8f", 0.1676, 0.0508, 0.9552]], "relaxed_in": "revPBE", "starting_structure": "a measured one from the Crystallography Open Database", "before_relaxation": {"space_group": "C2/c", "cell": {"a": 11.445, "b": 11.495, "c": 21.263, "beta": 97.68}, "sites": [["K", "8f", 0.0791, 0.1844, 0.0826], ["K", "8f", 0.1632, 0.4406, 0.4174], ["Cu", "8f", 0.2488, 0.1874, 0.75], ["In", "4e", 0, 0.061, 0.25], ["In", "4e", 0, 0.5635, 0.25], ["In", "8f", 0.0342, 0.1876, 0.8851], ["In", "8f", 0.2164, 0.4371, 0.6147], ["Se", "8f", 0.0756, 0.309, 0.5404], ["Se", "8f", 0.1019, 0.4243, 0.1793], ["Se", "8f", 0.1211, 0.058, 0.6795], ["Se", "8f", 0.137, 0.2011, 0.3208], ["Se", "8f", 0.1568, 0.3178, 0.8204], ["Se", "8f", 0.1812, 0.0665, 0.9599]]}}, "values": {"volume_Å3_per_atom": 32.19, "density_g_per_cm3": 4.13, "formation_energy_eV_per_atom": -0.739, "band_gap_eV": 0.68, "least_direct_gap_eV": 0.68, "magnetic_order": "none"}, "measured": ["Measured at an unlisted temperature: a = 11.445 Å, b = 11.495 Å, c = 21.263 Å and β = 97.68° (Ma et al., Inorganic Chemistry, 2003; COD 4313155). The relaxed volume is 11.5% larger. In the measured cell, the relaxed fractional coordinates put the farthest atom 0.39 Å from its measured place. One K atom's nearest Cu in the measured crystal lies at 4.10 Å, and in the relaxed one those two lie 4.52 Å apart. Either the calculation or the measurement may be at fault, since published coordinates are often much less sure than the cell."], "notes_on_the_results": {"notes": ["Relaxed K₂CuIn₃Se₆: space group C2/c, 48 atoms in the primitive cell, 32.19 Å³ per atom, 4.13 g/cm³", "Neighbours: K1 and K2 have 7 Se at 3.47 to 3.86 Å. Cu has 4 Se (2 at 2.48 and 2 at 2.50 Å) [CuSe₄ tetrahedron, angles 106 to 117°]. In1 and In2 have 4 Se at 2.66 to 2.68 Å [InSe₄ tetrahedron, angles 102 to 115°]. In3 and In4 have 4 Se at 2.64 to 2.65 Å [InSe₄ tetrahedron, angles 105 to 116°]. Se1 and Se6 have 2 In at 2.65 Å (104° apart) and 3 K at 3.47 to 3.66 Å. Se2, Se3, Se4 and Se5 have 1 Cu at 2.48 to 2.50 Å, 2 In at 2.64 to 2.68 Å and 2 K at 3.49 to 3.86 Å.", "DFT ends in this structure from a learned potential's guess, which lay near the starting structure.", "Formation energy: −0.739 eV per atom, from bcc K (space group Im-3m), fcc Cu (space group Fm-3m), tetragonal In (space group I4/mmm) and trigonal Se (space group P3_121).", "Magnetism: no moments survive from a start with parallel spins.", "Band gap (revPBE): 0.68 eV, direct, at Γ."]}, "run_times": {"this_calculation": ["The learned potential PET-MAD, first guess at the structure, which DFT may not use (48 atoms): 8 s on 4 vCPUs (AMD EPYC).", "revPBE single point, 3 runs (48 atoms): from 42 s (36 k-points) to 65 s (64 k-points) on 16 vCPUs, summing to 2.7 min.", "revPBE relaxation (48 atoms, 16 k-points, 8 steps): 89 s on 16 vCPUs (Intel Xeon).", "revPBE single point with band energies, 2 runs (48 atoms, 16 k-points): 24 s (bands at 5 k-points) and 78 s (bands at 51 k-points) on 16 vCPUs (AMD EPYC).", "Together these used 95 vCPU-minutes."]}}